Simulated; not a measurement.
{"formula": "BiCrGeO6", "space_group": "P4_2nm", "property": "phonon spectrum", "method": {"name": "harmonic phonons by finite displacements in r²SCAN+U", "program": "The DFT code for the forces and phonopy 4.13 for the interpolation, with our own scripts for the force constants and sums", "known_error": "In our tests of r²SCAN on magnetic insulators, mostly with a U, the highest optical frequency at Γ, without any longitudinal shift, was typically 1% from the measured one and at worst 35% (17 crystals), and the entropy, which lacks the spins' part, up to 22% too low (4)."}, "notes": ["The force constants are from frozen waves at 6 distinct wavevectors, on a superlattice that is at least 9 Å across.", "The LO–TO splitting is from Born charges and ε∞ found by perturbation theory with PBEsol+U, on the crystal as relaxed in PBEsol+U, with a U of 2.8 eV on Cr, so the longitudinal modes and the highest frequency are less sure than the rest.", "On a superlattice under 10 Å across the displacements may be off by 5% or more, since it has few of the long waves on which they rest.", "The sums over the modes are given whether or not the crystal survives to each temperature, and leave out anharmonicity, thermal expansion and the spins' part.", "An instability between the calculated wavevectors could be missed, as could a weak one to a uniform strain.", "The Debye temperature is that of a Debye spectrum with the same mean frequency, and can lie far from the usual one, which rests on the sound waves.", "The dispersion's lines are in the reciprocal axes of the conventional cell, and run from Γ up to the wave that doubles the primitive cell. A point with * is interpolated, which is least sure for the lowest branches, and can make a real mode imaginary. At ζ = 0 the longitudinal modes have their shift for that direction. On a superlattice under 10 Å across, a low mode with * can be off by half or more, as one was in our test of HfVGe.", "The vibrations are calculated without spin–orbit coupling, which can shift them with such heavy atoms.", "The remaining notes are on the crystal's structure and ground state.", "In our tests on oxides, the gap in r²SCAN with a U missed measured ones by 0.5 eV on average, and was about as often too wide as too narrow.", "r²SCAN+U can choose the wrong magnetic order, or give one to a crystal that really has none."], "values": {"has_imaginary_modes": false, "highest_frequency_cm-1": 764, "optical_frequencies_at_gamma_cm-1": [89, 89, 111, 153, 167, 167, 188, 188, 199, 239, 255, 255, 261, 261, 264, 275, 281, 281, 305, 305, 310, 316, 325, 325, 353, 362, 384, 474, 474, 480, 509, 509, 532, 533, 533, 549, 552, 552, 567, 570, 570, 595, 598, 598, 612, 629, 659, 708, 718, 740, 758], "frequencies_at_zone_boundary_cm-1": {"Z": [59, 59, 67, 67, 130, 130, 148, 148, 153, 153, 200, 200, 240, 240, 252, 252, 268, 268, 278, 278, 284, 284, 303, 303, 327, 327, 351, 351, 376, 376, 468, 468, 518, 518, 526, 526, 539, 539, 553, 553, 570, 570, 580, 580, 600, 600, 617, 617, 663, 663, 712, 712, 751, 751], "A": [80, 80, 106, 106, 152, 154, 156, 156, 217, 217, 224, 230, 245, 248, 248, 250, 250, 250, 258, 264, 277, 277, 279, 288, 331, 331, 369, 369, 372, 376, 476, 476, 492, 497, 519, 519, 519, 522, 536, 537, 537, 553, 559, 559, 576, 576, 602, 602, 679, 692, 714, 719, 760, 764], "M": [82, 82, 102, 102, 124, 124, 178, 178, 192, 192, 227, 227, 233, 233, 259, 259, 260, 260, 280, 280, 284, 284, 297, 297, 321, 321, 360, 360, 368, 368, 482, 482, 498, 498, 512, 512, 523, 523, 539, 539, 543, 543, 558, 558, 575, 575, 602, 602, 686, 686, 716, 716, 763, 763], "X": [107, 107, 119, 119, 144, 144, 166, 166, 189, 189, 201, 201, 222, 222, 236, 236, 254, 254, 286, 286, 295, 295, 311, 311, 328, 328, 356, 356, 372, 372, 464, 464, 496, 496, 505, 505, 518, 518, 546, 546, 561, 561, 589, 589, 608, 608, 633, 633, 675, 675, 706, 706, 754, 754], "R": [113, 113, 122, 122, 150, 150, 164, 164, 184, 184, 211, 211, 226, 226, 245, 245, 261, 261, 264, 264, 281, 281, 298, 298, 337, 337, 352, 352, 382, 382, 469, 469, 488, 488, 506, 506, 520, 520, 550, 550, 561, 561, 587, 587, 612, 612, 628, 628, 674, 674, 713, 713, 749, 749]}, "dispersion_cm-1": {"(ζ, 0, 0)": {"ζ = 0": [0, 0, 0, 89, 90, 111, 153, 167, 168, 188, 195, 199, 239, 255, 259, 261, 264, 274, 275, 281, 288, 305, 309, 310, 316, 325, 353, 362, 365, 384, 474, 476, 480, 509, 509, 532, 533, 543, 549, 552, 553, 567, 570, 577, 595, 598, 612, 629, 659, 686, 708, 718, 740, 758], "ζ = 1/4*": [65, 85, 95, 106, 112, 133, 142, 174, 174, 182, 189, 204, 235, 236, 248, 251, 262, 275, 276, 290, 297, 299, 306, 314, 315, 332, 349, 356, 369, 378, 473, 481, 486, 500, 507, 515, 516, 532, 545, 552, 558, 558, 576, 589, 600, 609, 627, 633, 659, 685, 704, 715, 745, 758], "ζ = 1/2": [107, 107, 119, 119, 144, 144, 166, 166, 189, 189, 201, 201, 222, 222, 236, 236, 254, 254, 286, 286, 295, 295, 311, 311, 328, 328, 356, 356, 372, 372, 464, 464, 496, 496, 505, 505, 518, 518, 546, 546, 561, 561, 589, 589, 608, 608, 633, 633, 675, 675, 706, 706, 754, 754]}, "(ζ, ζ, 0)": {"ζ = 0": [0, 0, 0, 89, 90, 111, 153, 167, 168, 188, 195, 199, 239, 255, 259, 261, 264, 274, 275, 281, 288, 305, 309, 310, 316, 325, 353, 362, 365, 384, 474, 476, 480, 509, 509, 532, 533, 543, 549, 552, 553, 567, 570, 577, 595, 598, 612, 629, 659, 686, 708, 718, 740, 758], "ζ = 1/4*": [64, 86, 90, 118, 129, 144, 167, 178, 180, 192, 192, 210, 218, 236, 238, 257, 267, 271, 280, 282, 286, 293, 310, 316, 319, 336, 343, 353, 373, 376, 473, 479, 488, 498, 507, 514, 519, 533, 540, 547, 555, 558, 573, 573, 599, 600, 612, 628, 669, 688, 699, 722, 752, 760], "ζ = 1/2": [82, 82, 102, 102, 124, 124, 178, 178, 192, 192, 227, 227, 233, 233, 259, 259, 260, 260, 280, 280, 284, 284, 297, 297, 321, 321, 360, 360, 368, 368, 482, 482, 498, 498, 512, 512, 523, 523, 539, 539, 543, 543, 558, 558, 575, 575, 602, 602, 686, 686, 716, 716, 763, 763]}, "(0, 0, ζ)": {"ζ = 0": [0, 0, 0, 89, 89, 111, 153, 167, 167, 188, 188, 199, 239, 255, 255, 261, 261, 264, 278, 281, 281, 305, 305, 310, 316, 325, 325, 358, 362, 384, 474, 474, 509, 509, 532, 533, 533, 543, 552, 552, 566, 570, 570, 595, 598, 598, 612, 626, 641, 659, 708, 718, 742, 758], "ζ = 1/4*": [34, 34, 70, 83, 83, 122, 156, 158, 158, 179, 195, 195, 242, 254, 254, 258, 264, 264, 265, 280, 280, 304, 304, 306, 326, 326, 331, 359, 367, 382, 471, 471, 513, 513, 530, 530, 535, 542, 553, 553, 570, 570, 571, 590, 599, 599, 614, 622, 651, 663, 709, 716, 745, 756], "ζ = 1/2": [59, 59, 67, 67, 130, 130, 148, 148, 153, 153, 200, 200, 240, 240, 252, 252, 268, 268, 278, 278, 284, 284, 303, 303, 327, 327, 351, 351, 376, 376, 468, 468, 518, 518, 526, 526, 539, 539, 553, 553, 570, 570, 580, 580, 600, 600, 617, 617, 663, 663, 712, 712, 751, 751]}}, "density_of_states": {"bin_width_cm-1": 40, "percent_of_modes": [0, 1, 6, 5, 7, 7, 11, 9, 6, 5, 0, 3, 9, 9, 7, 6, 2, 5, 4, 0]}, "mean_frequency_cm-1": 393, "mean_frequency_by_element_cm-1": {"Bi": 162, "Cr": 315, "Ge": 263, "O": 466}, "debye_temperature_of_the_mean_frequency_K": 753, "widest_gap_cm-1": 80, "branch_groups": [{"branches": 30, "range_cm-1": [0, 384], "kinetic_energy_percent": {"O": 45, "Bi": 19, "Ge": 18, "Cr": 17}}, {"branches": 20, "range_cm-1": [464, 692], "kinetic_energy_percent": {"O": 93}}, {"branches": 2, "range_cm-1": [699, 722], "kinetic_energy_percent": {"O": 97}}, {"branches": 2, "range_cm-1": [740, 764], "kinetic_energy_percent": {"O": 98}}], "zero_point_energy_meV_per_atom": 73.0, "vibrational_free_energy_meV_per_atom": {"50 K": 73, "100 K": 72, "200 K": 65, "298 K": 51, "600 K": -26, "1000 K": -183}, "vibrational_entropy_J_per_K_mol_atoms": {"50 K": 0.7, "100 K": 3.4, "200 K": 10.3, "298 K": 16.7, "600 K": 31.4, "1000 K": 43.4}, "isochoric_heat_capacity_J_per_K_mol_atoms": {"50 K": 1.9, "100 K": 6.4, "200 K": 13.9, "298 K": 18.3, "600 K": 22.8, "1000 K": 24.1}, "isochoric_specific_heat_at_298_K_J_per_g_K": 0.382, "mean_on_site_force_constant_N_per_m": {"Bi": 470, "Cr": 348, "Ge": 352, "O": 234}, "rms_displacement_along_one_axis_at_298_K_Å": {"Bi": 0.053, "Cr": 0.054, "Ge": 0.055, "O": 0.073}, "rms_displacement_along_one_axis_at_0_K_Å": {"Bi": 0.026, "Cr": 0.035, "Ge": 0.033, "O": 0.053}, "rms_displacement_by_axis_at_298_K_Å": {"Bi": {"c": 0.047, "perpendicular to c": 0.056}, "Cr": {"c": 0.049, "perpendicular to c": 0.056}, "Ge": {"c": 0.049, "perpendicular to c": 0.058}, "O": {"c": 0.061, "perpendicular to c": 0.078}}}, "structure": {"cell": {"a": 4.622, "c": 9.208}, "sites": [["Bi", "2a", 0, 0, 0], ["Cr", "2a", 0, 0, 0.3327], ["Ge", "2a", 0, 0, 0.6667], ["O", "4c", 0.1795, 0.1795, 0.5056], ["O", "4c", 0.1956, 0.1956, 0.8194], ["O", "4c", 0.206, 0.206, 0.1741]], "relaxed_in": "r²SCAN+U (U = 1 eV on Cr)", "starting_structure": "a calculated one from the Alexandria database"}, "ground_state": {"method": "r²SCAN+U", "program": "dft", "energy_above_hull_meV_per_atom": 97, "magnetic_order": "antiferromagnetic"}, "notes_on_the_results": {"notes": ["The optical frequencies at Γ are without the shift of the longitudinal modes, which takes none above the highest.", "The zone's boundary is listed only where a wave doubles the cell. The softest mode there has 64% of its kinetic energy on Bi, 14% on Ge and 14% on O, and moves the atoms mostly perpendicular to c. Bi moves furthest.", "The forces are those of its calculated antiferromagnetic order at 0 K."]}, "run_times": {"this_property": ["r²SCAN+U single point, 75 runs (spin-polarised): from 26 s (18 atoms, 512 k-points) to 6.5 min (36 atoms, 256 k-points) on 16 vCPUs, summing to 3.6 h.", "PBEsol+U single point, 5 runs (18 atoms, spin-polarised): from 17 s (32 k-points, light settings) to 51 s (192 k-points) on 4 vCPUs (Intel Xeon), summing to 2.3 min.", "PBEsol+U single point (18 atoms, 256 k-points, spin-polarised): 17 s on 16 vCPUs (AMD EPYC).", "PBEsol+U search for the lowest filling of the orbitals, 2 runs (18 atoms, 18 k-points, spin-polarised, light settings): 11 to 13 s each on 4 vCPUs.", "PBEsol+U relaxation (18 atoms, 100 k-points, spin-polarised, 6 steps): 21 s on 16 vCPUs (AMD EPYC).", "PBEsol+U single point with band energies (18 atoms, 192 k-points, bands at 104 k-points, spin-polarised): 18 s on 16 vCPUs (AMD EPYC).", "PBEsol+U single point with band energies (18 atoms, 192 k-points, bands at 8 k-points, spin-polarised): 41 s on 4 vCPUs (Intel Xeon).", "PBEsol+U DFPT permittivity and Born charges with their ground state (18 atoms, 192 k-points, 864-point k-mesh for the field's response in a reduced basis, spin-polarised): 6.9 min on 16 vCPUs (AMD EPYC).", "phonopy, phonon spectrum and thermal properties from given force constants (18 atoms): 2 s on 4 vCPUs (AMD EPYC).", "phonopy, phonon density of states from given force constants (18 atoms): 2 s on 4 vCPUs (AMD EPYC).", "phonopy, phonon dispersion from given force constants (18 atoms): 2 s on 4 vCPUs (AMD EPYC).", "Together these used 59 vCPU-hours."]}}